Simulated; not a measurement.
{"material": "amorphous SiO₂/largely crystalline HfO₂ with an oxide layer of 75% Mg and 25% Pr", "family": "dipole layers between amorphous silica and largely crystalline hafnia", "design": {"dopant": "Mg", "codopant": "Pr", "share": 25}, "added_cations_1e14_per_cm2": {"Mg": 5.44, "Pr": 1.81}, "method": "Learned potentials made this structure. NEP89 quenched the two films, and PET-MAD relaxed them, and then, with every mass set to 25 u, melted the middle of the stack at 5000 K, held it at 3200 K for 4.5 ps, cooled it to 1400 K in 9 ps and then to 100 K, and relaxed it. r²SCAN in our DFT code at 500 eV (PAW, Γ point, dipole correction) then relaxed it for up to 12 steps, towards 0.12 eV/Å. Atoms tagged 0 stayed where the potentials put them, and those tagged 2 moved as one body. The undoped stacks' and crystalline oxides' values were calculated beforehand in our DFT code, with the same PAW files. A threshold shift is the vacuum step of a blank, which is the same stack with a layer of HfO₂, less this stack's. The learned potential is poor for open 4f shells, so it melted La in place of Pr, and only the DFT relaxation tells the two apart. There Pr is trivalent, with its 4f electrons held in the core, so their levels are left out of the gap.", "check_against_measurements": "This method missed its check: for six elements, differences between mean shifts were 0.32 V off, where 0.25 was allowed and predicting no change gives 0.44. That supports a large change's direction, and not its size. The other quantities are unchecked. No measured shift was compared for Pr.", "limits": "There is no silicon channel, gate metal or fixed charge, and the layer was put at the interface by hand. The potentials have no explicit long-range electrostatics. PET-MAD's energies favour large dipoles more than r²SCAN's do, so it probably exaggerates differences between layers. The slab's free faces can set its gap. The melt's height is fixed by an assumed volume for each oxide, which the added thickness mostly repeats.", "note": "This is one small glass. Its step scatters from glass to glass by 0.6 to 1.2 V, depending on the layer, so only the mean of many is a prediction. A state's shares are as our DFT code divides it among the atoms, and another division would give other shares.", "caution": "Some of these results are doubtful; see the notes after them.", "zero_of_the_shifts": "The blank only adds HfO₂ to HfO₂, which should shift nothing, yet its vacuum step lies 0.26 ± 0.05 V from that of the stack with no layer, for an unknown cause. So the zero of these shifts is unsure by about that much, and those from the blank were mostly more negative than the measured ones.", "threshold_shift_of_all_cells_V": {"mean": -0.412, "standard_error": 0.072, "cells": 128, "mean_from_the_stack_with_no_layer": -0.147}, "r2SCAN": {"vacuum_step_hafnia_less_silica_eV": -2.201, "slab_gap_eV": 3.534, "highest_filled_state_shares": {"O": 0.95, "Si": 0.03, "Hf": 0.0, "Mg": 0.01, "Pr": 0.0}, "lowest_empty_state_shares": {"O": 0.39, "Si": 0.0, "Hf": 0.61, "Mg": 0.0, "Pr": 0.0}, "threshold_shift_V": 0.295, "largest_force_left_eV_per_angstrom": 0.402, "dopants": {"Mg": {"effective_coordination_number": 4.27, "oxygen_bond_angstrom": 2.031, "share_of_its_oxygens_on_Si": 0.44, "share_of_its_oxygens_on_Hf": 0.6}, "Pr": {"effective_coordination_number": 5.39, "oxygen_bond_angstrom": 2.413, "share_of_its_oxygens_on_Si": 0.73, "share_of_its_oxygens_on_Hf": 0.45}}, "Si_O_Si_bridges": 42, "oxygens_on_one_Si": 12, "O_O_bonds": 0}, "structure_from_the_learned_potentials": {"cell_angstrom": [10.5, 10.5, 29.0], "elements": "O O O O O Si O Si O O O O Si O Si O Si O Si O O O O Si O Si Si Si O Si O O O Si O Si Si O Si Si O O Si O O Si O Si O O O O O O O Si Si O O O O Si O O O O O O Si O O Si O Hf O O O O Hf Hf O O Hf O O Hf O O Hf O Hf O O O O O Hf O Hf O O O O O O O Hf O O O Hf Hf Hf O O Hf O Hf Hf O O O Hf Hf Hf O O O O O O Hf Hf Hf O O Hf O O O O O O Hf Mg Mg O Mg O Mg Mg O O O Pr Pr Mg O O O O", "tags": "00010111010101100110000000010110111000000010110111001100010111111011110112222121121122112121222212112222122121122112121222111122211211121111121211111111111111111", "positions_angstrom": [[1.98, 3.914, 8.244], [7.871, 2.614, 8.362], [5.545, 5.747, 6.866], [5.677, 9.704, 13.352], [4.013, 0.08, 6.286], [4.57, 10.145, 14.484], [0.627, 5.05, 10.464], [7.608, 5.099, 11.474], [9.98, 6.447, 5.484], [0.977, 1.977, 12.467], [4.756, 4.007, 8.634], [7.18, 2.363, 14.666], [0.583, 4.335, 8.974], [6.656, 9.554, 10.803], [6.67, 10.4, 12.258], [0.914, 9.46, 9.224], [7.845, 2.907, 6.747], [1.819, 3.088, 14.726], [1.959, 0.106, 9.768], [8.814, 4.104, 6.226], [8.344, 1.584, 5.912], [6.611, 7.559, 8.543], [1.002, 4.284, 5.831], [5.262, 9.753, 6.902], [1.362, 9.98, 6.71], [8.335, 0.04, 6.434], [10.143, 5.045, 6.325], [10.457, 1.073, 11.44], [5.351, 8.254, 6.279], [4.785, 6.534, 11.414], [0.007, 10.121, 12.092], [2.798, 0.661, 8.538], [6.411, 6.172, 11.42], [8.305, 1.253, 14.438], [3.446, 2.004, 17.784], [9.176, 7.733, 6.123], [5.084, 4.227, 7.064], [10.095, 8.07, 7.42], [2.203, 3.553, 6.656], [0.196, 9.522, 7.775], [6.27, 3.27, 6.496], [4.989, 9.603, 8.489], [6.01, 2.976, 12.373], [9.394, 0.018, 7.689], [9.008, 1.768, 10.961], [4.339, 3.883, 10.184], [2.123, 1.965, 6.351], [0.041, 5.523, 11.91], [6.151, 1.407, 11.974], [4.716, 7.862, 10.458], [6.756, 10.362, 6.773], [8.835, 9.25, 5.505], [0.81, 6.724, 12.646], [4.15, 6.838, 12.844], [10.26, 2.956, 9.147], [2.582, 0.539, 6.938], [6.294, 7.138, 6.996], [2.814, 10.235, 11.074], [7.734, 7.048, 6.315], [0.706, 8.52, 14.838], [5.803, 3.645, 10.91], [0.601, 2.92, 13.729], [8.214, 4.249, 10.242], [0.081, 4.362, 13.116], [0.911, 1.232, 10.169], [10.331, 5.324, 7.927], [3.363, 2.754, 10.663], [8.951, 5.92, 11.925], [8.764, 2.83, 9.696], [3.927, 5.387, 10.666], [3.7, 4.014, 6.248], [5.811, 8.668, 9.589], [8.878, 7.907, 16.407], [1.736, 7.282, 21.988], [5.234, 0.599, 23.516], [10.486, 0.912, 21.689], [5.233, 3.406, 23.453], [2.019, 4.518, 18.851], [8.737, 2.032, 21.983], [5.325, 0.626, 17.948], [1.408, 10.395, 16.323], [1.734, 0.599, 23.511], [3.452, 3.28, 19.409], [9.212, 5.364, 15.5], [5.237, 8.659, 23.462], [5.237, 7.283, 21.992], [3.882, 8.698, 14.936], [1.768, 9.99, 19.576], [3.487, 9.947, 23.087], [1.718, 7.414, 19.894], [10.488, 9.949, 23.085], [10.11, 5.37, 18.382], [3.485, 0.913, 21.695], [8.736, 5.846, 23.513], [5.231, 5.845, 23.515], [6.99, 8.691, 21.51], [1.645, 0.837, 18.06], [10.486, 6.165, 21.693], [10.016, 9.429, 16.22], [5.202, 7.366, 19.833], [1.734, 5.845, 23.509], [3.485, 6.166, 21.693], [1.732, 3.406, 23.448], [6.985, 6.167, 21.7], [5.094, 0.481, 15.812], [3.479, 3.435, 21.498], [10.483, 4.695, 23.078], [5.149, 9.872, 19.557], [10.485, 8.686, 21.507], [6.747, 7.368, 17.716], [0.132, 3.566, 19.228], [3.482, 4.696, 23.079], [5.234, 2.031, 21.986], [8.706, 2.611, 19.648], [2.17, 6.548, 15.598], [6.987, 9.949, 23.091], [7.206, 4.905, 17.991], [1.734, 2.031, 21.98], [6.865, 8.616, 19.315], [1.739, 8.657, 23.457], [8.734, 3.407, 23.452], [10.481, 3.437, 21.495], [2.397, 8.482, 16.305], [5.238, 6.073, 17.837], [0.129, 8.73, 19.412], [10.016, 10.257, 18.21], [6.984, 3.44, 21.5], [6.986, 0.916, 21.702], [8.737, 8.658, 23.465], [7.172, 10.211, 18.169], [5.226, 2.095, 19.828], [6.984, 4.696, 23.084], [6.813, 3.386, 19.25], [3.49, 8.678, 19.387], [8.762, 7.841, 19.747], [8.74, 0.6, 23.512], [8.64, 6.133, 17.228], [1.697, 2.198, 19.878], [6.688, 2.17, 17.701], [4.798, 5.286, 16.068], [9.64, 2.304, 14.22], [3.494, 8.689, 21.506], [0.766, 8.021, 17.585], [8.737, 7.285, 21.993], [3.953, 6.471, 14.698], [8.389, 3.962, 14.416], [7.322, 4.014, 12.731], [3.083, 1.543, 12.076], [0.159, 2.269, 17.768], [8.58, 1.179, 17.819], [0.405, 6.439, 14.669], [3.471, 9.834, 17.676], [4.971, 4.578, 19.151], [4.732, 3.184, 13.309], [1.825, 8.852, 12.704], [4.045, 2.848, 15.379], [1.583, 6.253, 18.174], [8.757, 0.455, 15.785], [3.466, 7.244, 17.826], [8.024, 0.202, 13.194], [3.427, 0.55, 13.773]]}, "structure_after_r2SCAN": {"cell_angstrom": [10.5, 10.5, 29.0], "elements": "O O O O O Si O Si O O O O Si O Si O Si O Si O O O O Si O Si Si Si O Si O O O Si O Si Si O Si Si O O Si O O Si O Si O O O O O O O Si Si O O O O Si O O O O O O Si O O Si O Hf O O O O Hf Hf O O Hf O O Hf O O Hf O Hf O O O O O Hf O Hf O O O O O O O Hf O O O Hf Hf Hf O O Hf O Hf Hf O O O Hf Hf Hf O O O O O O Hf Hf Hf O O Hf O O O O O O Hf Mg Mg O Mg O Mg Mg O O O Pr Pr Mg O O O O", "tags": "00010111010101100110000000010110111000000010110111001100010111111011110112222121121122112121222212112222122121122112121222111122211211121111121211111111111111111", "positions_angstrom": [[1.98, 3.914, 8.244], [7.871, 2.614, 8.362], [5.545, 5.747, 6.866], [5.475, 9.605, 13.189], [4.013, 0.08, 6.286], [4.33, 10.048, 14.266], [0.608, 4.982, 10.459], [7.539, 5.029, 11.478], [9.98, 6.447, 5.484], [0.814, 1.84, 12.532], [4.756, 4.007, 8.634], [6.963, 2.206, 14.65], [0.583, 4.335, 8.974], [6.591, 9.624, 10.728], [6.48, 10.415, 12.186], [0.914, 9.46, 9.224], [7.845, 2.907, 6.747], [1.66, 2.954, 14.79], [1.968, 0.078, 9.765], [8.814, 4.104, 6.226], [8.344, 1.584, 5.912], [6.611, 7.559, 8.543], [1.002, 4.284, 5.831], [5.262, 9.753, 6.902], [1.362, 9.98, 6.71], [8.335, 0.04, 6.434], [10.143, 5.045, 6.325], [10.383, 0.96, 11.418], [5.351, 8.254, 6.279], [4.773, 6.522, 11.36], [-0.105, 9.99, 12.01], [2.798, 0.661, 8.538], [6.392, 6.147, 11.36], [8.112, 1.124, 14.382], [3.13, 1.535, 17.548], [9.176, 7.733, 6.123], [5.084, 4.227, 7.064], [10.095, 8.07, 7.42], [2.203, 3.553, 6.656], [0.196, 9.522, 7.775], [6.27, 3.27, 6.496], [4.989, 9.603, 8.489], [5.819, 3.03, 12.403], [9.394, 0.018, 7.689], [8.966, 1.657, 10.891], [4.263, 3.912, 10.155], [2.123, 1.965, 6.351], [-0.043, 5.375, 11.876], [5.901, 1.438, 12.068], [4.712, 7.877, 10.457], [6.756, 10.362, 6.773], [8.835, 9.25, 5.505], [0.798, 6.54, 12.535], [4.138, 6.693, 12.806], [10.26, 2.956, 9.147], [2.582, 0.539, 6.938], [6.294, 7.138, 6.996], [2.786, 10.156, 11.076], [7.734, 7.048, 6.315], [0.372, 8.112, 14.643], [5.702, 3.657, 10.921], [0.444, 2.787, 13.79], [8.182, 4.153, 10.289], [-0.011, 4.248, 13.129], [0.948, 1.216, 10.238], [10.331, 5.324, 7.927], [3.238, 2.852, 10.7], [8.893, 5.834, 11.934], [8.767, 2.778, 9.685], [3.881, 5.445, 10.54], [3.7, 4.014, 6.248], [5.797, 8.669, 9.569], [8.532, 7.7, 16.496], [1.391, 6.716, 21.715], [4.888, 0.033, 23.242], [10.14, 0.346, 21.416], [4.887, 2.84, 23.18], [1.701, 4.021, 18.591], [8.392, 1.466, 21.71], [4.999, 0.171, 17.803], [1.111, 9.997, 16.091], [1.388, 0.033, 23.238], [3.12, 2.794, 19.155], [8.993, 5.197, 15.455], [4.892, 8.093, 23.189], [4.892, 6.717, 21.719], [3.29, 8.796, 14.483], [1.466, 9.463, 19.336], [3.142, 9.381, 22.814], [1.388, 6.885, 19.634], [10.142, 9.383, 22.812], [9.814, 4.931, 18.241], [3.14, 0.347, 21.422], [8.391, 5.28, 23.24], [4.886, 5.279, 23.242], [6.645, 8.125, 21.237], [1.313, 0.363, 17.841], [10.14, 5.599, 21.42], [9.733, 9.076, 15.977], [4.877, 6.837, 19.584], [1.389, 5.279, 23.236], [3.14, 5.6, 21.42], [1.387, 2.84, 23.175], [6.64, 5.601, 21.427], [4.896, 0.104, 15.693], [3.134, 2.869, 21.225], [10.138, 4.129, 22.805], [4.815, 9.339, 19.347], [10.14, 8.12, 21.234], [6.35, 6.973, 17.441], [-0.192, 3.095, 18.982], [3.136, 4.13, 22.806], [4.889, 1.465, 21.713], [8.37, 2.093, 19.376], [2.066, 6.204, 15.193], [6.642, 9.383, 22.818], [6.928, 4.535, 17.862], [1.389, 1.465, 21.706], [6.535, 8.145, 19.06], [1.394, 8.091, 23.184], [8.389, 2.841, 23.179], [10.135, 2.871, 21.222], [2.156, 8.042, 15.993], [4.916, 5.603, 17.633], [-0.176, 8.217, 19.116], [9.768, 9.835, 18.019], [6.638, 2.874, 21.227], [6.641, 0.35, 21.429], [8.392, 8.092, 23.192], [6.883, 9.835, 18.076], [4.891, 1.568, 19.577], [6.639, 4.13, 22.811], [6.48, 2.934, 18.996], [3.155, 8.165, 19.116], [8.431, 7.269, 19.425], [8.395, 0.034, 23.24], [8.346, 5.866, 17.196], [1.365, 1.692, 19.623], [6.285, 1.783, 17.443], [4.502, 4.766, 15.915], [9.445, 2.192, 14.238], [3.149, 8.123, 21.232], [0.538, 7.564, 17.302], [8.392, 6.719, 21.72], [3.694, 5.538, 14.237], [8.148, 3.798, 14.454], [7.206, 3.969, 12.744], [2.849, 1.512, 11.958], [-0.147, 1.837, 17.514], [8.299, 0.752, 17.659], [0.214, 6.085, 14.498], [3.191, 9.357, 17.432], [4.641, 4.07, 18.919], [4.619, 3.503, 13.361], [1.676, 8.622, 12.572], [4.001, 2.468, 15.346], [1.29, 5.773, 17.94], [8.515, 0.192, 15.644], [3.158, 6.755, 17.563], [7.853, 0.157, 13.082], [3.469, 0.775, 13.666]]}, "notes_on_the_results": {"known_limit": "Where our DFT code holds a lanthanide's 4f shell in the core, it uses pslibrary's PAW files with an added f projector. That projector was set by agreement with VASP, so a repeat in VASP isn't wholly independent. "}, "run_times": ["melt and quench of 2 cells with the learned potential PET-MAD, 64 runs (161 atoms): 2,188 to 4,863 s each on 4 vCPUs (AMD EPYC, Intel Xeon).", "r²SCAN relaxation in our DFT code, 128 runs (161 atoms): 121 to 919 s each on 16 vCPUs (AMD EPYC, Intel Xeon).", "HSE06 single point in our DFT code, 4 runs (161 atoms): 596 to 662 s each on 16 vCPUs (AMD EPYC)."]}